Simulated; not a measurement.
{"reaction": "GaMe2Br → GaMeBr + Me", "what": "Loss of Me from bromodimethylgallium as a radical, in the gas", "ligands": {"Me": "methyl"}, "about": "Each species is calculated as one uncharged molecule in vacuum, in its lowest form found, whatever its form in a real solid, liquid or vapour. Molecules are chosen to fill series, and some have never been made.", "series": ["Loss of Me from MMe2Br as a radical, in the gas", "Loss of X from GaBrX2 as a radical, in the gas", "Loss of Me from GaMe2Z as a radical, in the gas"], "method": {"program": "The DFT code, in Gaussian basis sets, with all electrons and scalar relativity (X2C).", "structures": "Shapes, conformers and spins were searched with the learned potential OrbMol-v2. The lowest few of each spin were then relaxed in PBE0-D3(BJ), which also gave the harmonic vibrations. That used x2c-TZVPPall on C and H, and the energies' basis on other atoms.", "energies": "Single points on those structures, each with a search for lower electronic states, in x2c-TZVPPall (quadruple zeta from K on) with added diffuse functions, and with no counterpoise correction. Open shells are unrestricted, and so is a singlet where that lowers it. Each species has the spin that is lowest in ωB97M-V, which is the main method. ωB97M(2) is a double hybrid.", "CCSD(T)": "On restricted Hartree–Fock orbitals, in x2c-TZVPPall, plus MP2's change on going to x2c-QZVPPall with added diffuse functions. Hf to Hg instead have cc-pwCVTZ-PP and cc-pwCVQZ-PP, with core potentials. The valence is correlated, with any shells just under it, and the rest is frozen. It isn't extrapolated to a complete basis.", "thermal_terms": "An ideal gas at 1 bar, of rigid rotors with PBE0-D3(BJ)'s unscaled harmonic vibrations. The entropy of modes under about 100 cm⁻¹ is damped by Grimme's formula. Only one conformer counts, so entropies and free energies of floppy molecules are rough. All the methods share these terms, and the spin–orbit shift.", "charges_and_bond_orders": "Intrinsic charges and spin populations come from the DFT code's own form of intrinsic atomic orbitals, and bond orders are Wiberg–Mayer indices in similar orbitals.", "spin_orbit_coupling": "Only degenerate radicals' first-order lowering is counted, from their PBE0 orbitals, or for a free atom from the DFT code's built-in PBE atom."}, "check_against_measurements": "This reaction counts as unchecked, as the check had too few cases like it. On 36 measured main-group bond enthalpies (nearly all to H, halogens or alkyls, and none of them to Ga or In), ωB97M-V is off by a mean of 10 kJ/mol (3.1%), and passes the marks that were set beforehand.", "check_of_the_search": "Of 139 random reactions that were searched again, with 2.5 times the effort and other random starts, 0 of 263 species and 2 of 32 saddles came out over 4 kJ/mol lower. The largest fall in a barrier was 41 kJ/mol (13%). The reaction enthalpies moved by a mean of 0.1 kJ/mol (0.04%). That leaves out 1 whose repeat hadn't ended.", "products_less_reactants": {"enthalpy_at_298_K_kJ_per_mol": {"ωB97M-V": 310.8, "PBE0-D3(BJ)": 301.0, "r²SCAN-D4": 285.6, "ωB97M(2)": 316.5, "CCSD(T)": 314.3}, "agreement": "The 5 values agree on its sign. They span 31 kJ/mol, or 10% of ωB97M-V's.", "its_parts_kJ_per_mol": {"ωB97M-V electronic energy": 324.9, "spin–orbit shift": 0.0, "PBE0-D3(BJ) zero-point energy": -18.1, "heating to 298 K": 4.0}, "PBE0-D3(BJ)_entropy_at_298_K_J_per_mol_K": 157, "ωB97M-V_Gibbs_energy_at_1_bar_kJ_per_mol": {"298 K": 264, "500 K": 231, "700 K": 198}, "D3(BJ)_dispersion's_part_of_PBE0's_value_kJ_per_mol": 5.2}, "the_broken_bond_in_PBE0-D3(BJ)": {"ligand": "Me", "distances_Å": {"Ga–C": 1.944}, "bond_order": 0.89, "relaxed_force_constant_N_per_m": 242, "ligand's_intrinsic_charge_e": -0.27, "ligand's_Bader_charge_e": -0.37, "electronic_energy_to_part_the_unrelaxed_fragments_kJ_per_mol": 349, "their_relaxation_afterwards_kJ_per_mol": {"the rest": -2, "the ligand": -33}}, "ceilings_on_the_rate": {"method": "A rough ceiling, as no path was searched: the equilibrium constant, times the rate at which the two products would rejoin if every collision of hard spheres 5 Å across did so, and at most kT/h. A barrier to rejoining, a change of spin or the need to line up makes the real rate lower, perhaps by powers of ten. It's the forward rate alone, in the high-pressure limit, so a small molecule at a reactor's pressure can be far slower, and a surface far faster. The rates aren't checked against measurements, and an error of 10 kJ/mol changes one 8-fold at 300 °C. The methods share their entropies, whose error can be tenfold too, and isn't in the spread.", "200 °C": {"log10_of_the_rate_per_s": {"ωB97M-V": -16.0, "PBE0-D3(BJ)": -14.9, "r²SCAN-D4": -13.2, "ωB97M(2)": -16.6, "CCSD(T)": -16.4}, "spread_across_methods_in_powers_of_ten": 3.4, "in_ωB97M-V": {"set_by": "the products' parting", "ΔH_kJ_per_mol": 311, "log10_of_the_prefactor_of_exp(−ΔH/RT)_per_s": 18.3}}, "300 °C": {"log10_of_the_rate_per_s": {"ωB97M-V": -10.0, "PBE0-D3(BJ)": -9.1, "r²SCAN-D4": -7.7, "ωB97M(2)": -10.5, "CCSD(T)": -10.3}, "spread_across_methods_in_powers_of_ten": 2.8, "in_ωB97M-V": {"set_by": "the products' parting", "ΔH_kJ_per_mol": 310, "log10_of_the_prefactor_of_exp(−ΔH/RT)_per_s": 18.3}}, "400 °C": {"log10_of_the_rate_per_s": {"ωB97M-V": -5.8, "PBE0-D3(BJ)": -5.0, "r²SCAN-D4": -3.8, "ωB97M(2)": -6.2, "CCSD(T)": -6.0}, "spread_across_methods_in_powers_of_ten": 2.4, "in_ωB97M-V": {"set_by": "the products' parting", "ΔH_kJ_per_mol": 310, "log10_of_the_prefactor_of_exp(−ΔH/RT)_per_s": 18.3}}}, "species": [{"species": "GaMe2Br", "name": "bromodimethylgallium", "formula": "C2H6BrGa", "spin": "singlet", "starts_relaxed": {"by the learned potential": 16, "by DFT, until clearly higher": 1}, "in_PBE0-D3(BJ)": {"bonds_to_the_centre": [{"ligand": "Me", "count": 2, "distances_Å": {"Ga–C": 1.944}, "bond_order": 0.89, "relaxed_force_constant_N_per_m": 242, "ligand's_intrinsic_charge_e": -0.27}, {"ligand": "Br", "count": 1, "distances_Å": {"Ga–Br": 2.314}, "bond_order": 1.0, "relaxed_force_constant_N_per_m": 174, "ligand's_intrinsic_charge_e": -0.32}], "angles_degrees": {"Br–Ga–C": [114], "C–Ga–C": [133]}, "centre's_charge_e": {"intrinsic": 0.86, "Bader": 1.33}, "dipole_moment_D": 2.93, "highest_filled_level_eV": -7.56, "orbital_gap_eV": 6.58, "zero_point_energy_kJ_per_mol": 190.2, "entropy_at_298_K_J_per_mol_K": 367, "strongest_harmonic_infrared_bands_[cm⁻¹,km/mol]": [[277, 39], [551, 16], [617, 39], [750, 28], [785, 87]], "atoms_Å": "Ga 0.000 0.000 0.000; C 0.694 0.568 -1.724; H 0.454 -0.185 -2.476; H 1.782 0.642 -1.671; H 0.283 1.528 -2.034; C -1.283 0.785 1.231; H -1.686 1.726 0.858; H -2.103 0.083 1.395; H -0.800 0.957 2.194; Br 0.877 -2.012 0.733"}}, {"species": "GaMeBr", "name": "bromo(methyl)gallium", "formula": "CH3BrGa", "spin": "doublet", "⟨S²⟩_in_ωB97M-V": 0.755, "starts_relaxed": {"by the learned potential": 24, "by DFT, until clearly higher": 3}, "in_PBE0-D3(BJ)": {"bonds_to_the_centre": [{"ligand": "Me", "count": 1, "distances_Å": {"Ga–C": 1.994}, "bond_order": 0.91, "relaxed_force_constant_N_per_m": 172, "ligand's_intrinsic_charge_e": -0.22}, {"ligand": "Br", "count": 1, "distances_Å": {"Ga–Br": 2.328}, "bond_order": 1.07, "relaxed_force_constant_N_per_m": 162, "ligand's_intrinsic_charge_e": -0.28}], "angles_degrees": {"Br–Ga–C": [115]}, "centre's_charge_e": {"intrinsic": 0.51, "Bader": 0.86}, "centre's_intrinsic_spin_population": 0.67, "dipole_moment_D": 2.7, "highest_filled_level_eV": -5.94, "orbital_gap_eV": 2.94, "zero_point_energy_kJ_per_mol": 93.9, "entropy_at_298_K_J_per_mol_K": 329, "strongest_harmonic_infrared_bands_[cm⁻¹,km/mol]": [[268, 39], [502, 18], [722, 15], [1426, 3], [1436, 7]], "atoms_Å": "Ga 0.000 0.000 0.000; C -0.778 0.371 -1.798; H -1.856 0.222 -1.718; H -0.358 -0.364 -2.487; H -0.553 1.382 -2.129; Br -0.391 -2.139 0.834"}}, {"species": "Me", "name": "methyl radical", "formula": "CH3", "smiles": "[CH3]", "spin": "doublet", "⟨S²⟩_in_ωB97M-V": 0.753}], "run_times": ["search over shapes, conformers and spins, with the learned potential OrbMol-v2, 3 runs (4 to 10 atoms): 14 to 29 s each on 4 vCPUs (AMD EPYC, Intel Xeon).", "PBE0-D3(BJ) relaxations and vibrations, in the DFT code, 3 runs (4 to 10 atoms): 14 to 233 s each on 4 vCPUs (AMD EPYC, Intel Xeon).", "single points in four functionals, with PBE0's charges and bond orders, in the DFT code, 3 runs (4 to 10 atoms): 15 to 99 s each on 4 vCPUs (AMD EPYC).", "CCSD(T) in a triple-zeta basis, and MP2 in a quadruple-zeta one, in the DFT code (10 atoms): 51 s on 16 vCPUs (AMD EPYC).", "CCSD(T) in a triple-zeta basis, and MP2 in a quadruple-zeta one, in the DFT code (6 atoms): 86 s on 8 vCPUs (AMD EPYC).", "CCSD(T) in a triple-zeta basis, and MP2 in a quadruple-zeta one, in the DFT code (4 atoms): 4 s on 4 vCPUs (AMD EPYC).", "PBE0-D3(BJ) single points of the two unrelaxed fragments, in the DFT code (6 atoms): 8 s on 4 vCPUs (AMD EPYC)."]}